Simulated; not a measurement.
{"formula": "ScMgIrPt", "space_group": "P4mm", "property": "Bader charges", "method": {"name": "r²SCAN, with Bader's analysis of the density", "program": "our DFT code", "known_error": "In our tests on over 100 crystals, our DFT code's and VASP's mean charges of an element differed by 0.01 e in the median, and by about 0.3 e at most, in perchlorates, where our DFT code's match a calculation with all the electrons."}, "notes": ["A Bader charge is not an oxidation state: in a salt it's usually smaller, and in an alloy it also counts how the atoms share the space.", "Our own script averages the atoms' charges, and gives any maximum of the density on a bond between two like atoms of a non-metal or metalloid to those atoms.", "Electrons between the atoms, as in an electride, count as an atom's unless the density has a maximum there.", "The values leave out spin–orbit coupling."], "values": {"mean_charges_e": {"Sc": 1.65, "Mg": 1.62, "Ir": -1.7, "Pt": -1.57}, "mean_basin_volumes_Å3": {"Sc": 9.4, "Mg": 5.1, "Ir": 24.9, "Pt": 24.8}}, "structure": {"cell": {"a": 3.227, "c": 6.165}, "sites": [["Sc", "1a", 0, 0, 0], ["Mg", "1a", 0, 0, 0.4908], ["Ir", "1b", 0.5, 0.5, 0.2469], ["Pt", "1b", 0.5, 0.5, 0.7382]], "relaxed_in": "r²SCAN", "starting_structure": "a calculated one from the Open Quantum Materials Database"}, "ground_state": {"method": "r²SCAN", "program": "our DFT code", "energy_above_hull_meV_per_atom": 31, "magnetic_order": "none"}, "run_times": {"this_property": ["Our DFT code, r²SCAN single point with Bader charges (4 atoms, 3,150 k-points): 23 s on 4 vCPUs (AMD EPYC)."]}}